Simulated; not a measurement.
{"formula": "Tl3Re2NBr10", "space_group": "I4/mmm", "property": "magnetic ground state among collinear orders", "method": {"name": "r²SCAN+rVV10", "program": "dft", "known_error": "On insulators without a U in our tests, it told rightly whether a magnet has a net moment or is an antiferromagnet in 124 of 135, missed measured ordered moments by 0.4 μB on average, and gave an order to 9 of 22 that really have none. Its competing phases and elements may have used any of our builds. Put on one zero, their energies agreed within 0.13 meV per atom in nine of ten, but about one magnetic run in fifty ended in another state."}, "notes": ["The moments are spins alone, and a site's is that within a sphere whose radius is about 0.4 of its atom's shortest bond. That holds only a third to three quarters of a 4d or 5d ion's spin.", "A label such as Br2 counts that element's sites, in the structure's order.", "The values with spin–orbit coupling rest on a further run, with no atom moved and the spins started along c. All the others leave it out.", "Without a U, the gap in r²SCAN+rVV10 of a compound with moments on an open d shell can be several times too narrow.", "With spin–orbit coupling a gap in r²SCAN+rVV10 is usually too narrow, so it needn't be nearer the real one than the gap without.", "The magnetic orders were compared without spin–orbit coupling, which is strong on Re, and can change which is lowest."], "caution": "Some of these results are doubtful; see the notes after them.", "structure": {"cell": {"a": 7.311, "c": 17.854}, "sites": [["Tl", "2a", 0, 0, 0], ["Tl", "4d", 0, 0.5, 0.25], ["Re", "4e", 0, 0, 0.3994], ["N", "2b", 0, 0, 0.5], ["Br", "4e", 0, 0, 0.2523], ["Br", "16m", 0.2413, 0.2413, 0.3892]], "relaxed_in": "r²SCAN+rVV10", "starting_structure": "a calculated one, made by putting other elements into a structure from the Materials Project or the Crystallography Open Database and relaxing it with the learned potential PET-OMat"}, "values": {"magnetic_order": "antiferromagnetic", "kind_of_order_is_decided_in_this_method": true, "net_moment_μB_per_formula_unit": 0.0, "site_moments_μB": {"Re": [0.75, -0.75], "N": [0.25, -0.25], "Br2": [0.05, -0.05]}, "with_spin_orbit": {"sizes_of_spin_moments_μB": {"Re": 0.72, "N": 0.25}}, "without_it_on_the_same_k_points": {"sizes_of_spin_moments_μB": {"Re": 0.75, "N": 0.25}}, "list_of_orders": [{"order": "the ground state's order (spins opposed in none of the Re–Re pairs at 3.59 Å, all at 7.32 Å and half at 7.43 Å)", "energy_meV_per_magnetic_atom": -14.4}, {"order": "spins opposed in none of the Re–Re pairs at 3.59 Å, half at 7.32 Å and half at 7.43 Å", "energy_meV_per_magnetic_atom": -9.6}, {"order": "spins opposed in none of the Re–Re pairs at 3.59 Å, none at 7.32 Å and all at 7.43 Å", "energy_meV_per_magnetic_atom": -7.2}, {"order": "parallel spins", "energy_meV_per_magnetic_atom": 0}, {"order": "spins opposed in all of the Re–Re pairs at 3.59 Å, all at 7.32 Å and half at 7.43 Å (0.4 μB on Re)", "energy_meV_per_magnetic_atom": 324}]}, "ground_state": {"method": "r²SCAN+rVV10", "program": "dft", "energy_above_hull_meV_per_atom": 10}, "notes_on_the_results": {"notes": ["By their coarse meshes of k-points, the list's energies can be several meV off.", "Spins are parallel out to 3.59 Å, and opposed in all of the Re–Re pairs at 7.31 Å and in half at 7.43 Å. The spins form alternating (110) layers, 5.2 Å apart. The pairs that N bridges at over 140° are Re–N–Re at 3.59 Å (180°), all parallel.", "This is the lowest state found from nine collinear starts. The list's distances and energies, per Re, are from rougher runs with fewer k-points, on the structure relaxed from parallel spins. With the two compared states relaxed and with the full k-points, this state lies 14.6 meV per Re below parallel spins. The list leaves out further states, from +147 up. In the list, the state at +324 is a metal.", "The ground state's band edges weren't searched for again with spin–orbit coupling, so its gap with that may be too wide."]}}